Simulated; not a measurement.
{"formula": "Ba4ZnTiTa2O12", "space_group": "P4/mmm", "property": "spin–orbit splittings at the band edges", "method": {"name": "r²SCAN with spin–orbit coupling", "program": "dft", "known_error": "In our tests on 11 semiconductors with no atom heavier than tellurium, r²SCAN's split-off energies were typically 5% under the measured ones (in Carrier and Wei, arXiv:cond-mat/0403409), while its gaps are usually too narrow, and its spin splittings have had only one test against measurement (Sakano et al., arXiv:1205.3005)."}, "notes": ["The bands, and so the gap, were made self-consistent with spin–orbit coupling, with no atom moved.", "The crystal has an inversion, which with time reversal keeps every level twofold, so no band's spins are split.", "The remaining notes are on the crystal's structure and ground state.", "The gap in r²SCAN is typically 20 to 30% too narrow, by our tests."], "structure": {"cell": {"a": 5.744, "c": 8.15}, "sites": [["Ba", "4i", 0, 0.5, 0.2412], ["Zn", "1a", 0, 0, 0], ["Ti", "1d", 0.5, 0.5, 0.5], ["Ta", "1b", 0, 0, 0.5], ["Ta", "1c", 0.5, 0.5, 0], ["O", "2g", 0, 0, 0.2627], ["O", "2h", 0.5, 0.5, 0.2555], ["O", "4j", 0.2591, 0.2591, 0], ["O", "4k", 0.2522, 0.2522, 0.5]], "relaxed_in": "r²SCAN", "starting_structure": "a calculated one from the Materials Project"}, "values": {"r²SCAN_gap_without_the_coupling_eV": 1.66, "r²SCAN_gap_with_the_coupling_eV": 1.65, "valence_top_at": "R", "conduction_bottom_at": "Γ", "valence_spin_splitting_meV": 0, "valence_spin_splitting_coefficient_α_eV_Å": 0, "conduction_spin_splitting_meV": 0, "conduction_spin_splitting_coefficient_α_eV_Å": 0}, "ground_state": {"method": "r²SCAN", "program": "dft", "energy_above_hull_meV_per_atom": 18, "magnetic_order": "none"}, "notes_on_the_results": {"notes": ["Without the coupling, neither edge is a threefold level that lies clear of the other bands, so no split-off energy is given.", "The remaining notes are on the crystal's structure and ground state.", "Another structure of this formula, one from the Materials Project in space group I4_1/amd, lies 10 meV per atom below the crystal."]}, "run_times": {"this_property": ["r²SCAN+SOC single point with band energies (20 atoms, 36 k-points, with a search for the band edges over many further k-points): 15 s on 16 vCPUs (AMD EPYC)."]}}